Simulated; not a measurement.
{"formula": "TaHTe2", "space_group": "R3m", "property": "relaxed structure and formation energy", "method": {"name": "r²SCAN+rVV10", "program": "our DFT code", "known_error": "On layered crystals in our tests, it missed measured formation enthalpies by 0.08 eV per atom and volumes by 1.9% on average. Its competing phases and elements may have used any of our builds. Put on one zero, their energies agreed within 0.13 meV per atom in nine of ten, but about one magnetic run in fifty ended in another state."}, "notes": ["A learned potential took the relaxation's first steps, and DFT finished it. No distortion of lower symmetry was looked for, except any that an order of spins or orbitals brings, so the crystal may be unstable against one.", "The values with spin–orbit coupling rest on a further run, with no atom moved. All the others leave it out. In our tests on six compounds, our DFT code and VASP differed by 0.01 eV per atom on average in the coupling's effect on the formation energy.", "The hull is built from a list of measured and predicted phases of these elements, in the same method. Most of those were relaxed by a learned potential and then loosely by DFT, which in a few left the potential's cell as it was.", "In our tests the cohesive energies of 22 transition metals missed by 0.4 eV per atom on average, and a compound carries its elements' errors in proportion.", "The formation energy leaves out zero-point energy, which matters with so much hydrogen.", "A label such as Te1 counts that element's sites, in the structure's order.", "The formation energy is relative to bcc Ta, H₂ molecules and trigonal Te.", "Our list of phases has no other structure of this formula, so none was compared.", "The gap in r²SCAN+rVV10 is typically 20 to 30% too narrow, by our tests.", "With spin–orbit coupling a gap in r²SCAN+rVV10 is usually too narrow, so it needn't be nearer the real one than the gap without."], "values": {"formation_energy_eV_per_atom": -0.476, "energy_above_hull_meV_per_atom": 0, "cohesive_energy_eV_per_atom": 4.4, "band_gap_eV": 1.49, "gap_is_direct": false, "least_direct_gap_eV": 1.93, "density_g_per_cm3": 8.8, "volume_Å3_per_atom": 20.63, "magnetic_order": "none", "formation_energy_with_spin_orbit_eV_per_atom": -0.466, "band_gap_with_spin_orbit_eV": 1.23, "least_direct_gap_with_spin_orbit_eV": 1.71, "dimensions_of_bonding": 2, "is_polar": true, "nearest_neighbours_Å": {"Ta–H": 2.08, "H–Te": 2.83, "Ta–Te": 2.83}, "neighbours": {"Ta": "3 H at 2.08 Å and 6 Te at 2.83 Å", "H": "3 Ta at 2.08 Å", "Te1": "3 H at 2.83 Å and 3 Ta at 2.83 Å", "Te2": "3 Ta at 2.83 Å"}, "shortest_distances_of_other_pairs_Å": {"Ta–Ta": 3.6}, "lowest_mixture_of_other_formulas": [{"formula": "TaTe2", "space_group": "C2/m", "share_of_atoms": 0.75, "formation_energy_eV_per_atom": -0.428, "structure_is_from": "the Materials Project"}, {"formula": "H2", "space_group": "I4/mmm", "share_of_atoms": 0.25, "formation_energy_eV_per_atom": -0.004, "structure_is_from": "the Materials Project"}], "energy_above_that_mixture_meV_per_atom": -154}, "structure": {"cell": {"a": 3.595, "c": 22.119}, "sites": [["Ta", "3a", 0, 0, 0], ["H", "3a", 0, 0, 0.3331], ["Te", "3a", 0, 0, 0.5797], ["Te", "3a", 0, 0, 0.7535]], "relaxed_in": "r²SCAN+rVV10", "before_relaxation": {"source": "a guess, made by putting other elements into a known structure and scaling its cell", "space_group": "R3m", "cell": {"a": 3.588, "c": 22.852}, "sites": [["Ta", "3a", 0, 0, 0], ["H", "3a", 0, 0, 0.3331], ["Te", "3a", 0, 0, 0.5817], ["Te", "3a", 0, 0, 0.7516]]}}, "notes_on_the_results": {"notes": ["Through its 3 H and 6 Te, Ta shares faces with 6 Ta.", "The strongest bonds, judged by their lengths, form layers, and the shortest contact between those is Te–Te at 4.09 Å.", "The relaxed crystal is itself among the listed phases, one from Alexandria.", "No moments survive from a start with parallel spins.", "The band gap is indirect, from a point near k = (0.07, 0.02, 1.35) to a point near k = (0.19, 0.19, 0). The least direct gap lies at a point near k = (0.18, 0.18, 0). Here k is in the reciprocal axes of the conventional cell."]}, "run_times": {"relaxation_and_ground_state": ["The learned potential PET-MAD, first guess at the structure, which DFT may not use (4 atoms): 16 s on 4 vCPUs (AMD EPYC).", "Our DFT code, r²SCAN+rVV10 single point, 2 runs (4 atoms, 100 k-points): 6 s and 12 s (spin-polarised) on 4 vCPUs (Intel Xeon).", "Our DFT code, r²SCAN+rVV10 relaxation, 2 runs (4 atoms): 15 s (100 k-points, 7 steps) and 28 s (512 k-points, 6 steps) on 4 vCPUs (Intel Xeon).", "Our DFT code, r²SCAN+rVV10 single point with band energies, 3 runs (4 atoms, 100 k-points): from 11 s (bands at 96 k-points) to 15 s (bands at 75 k-points) on 4 vCPUs (Intel Xeon), summing to 37 s.", "Our DFT code, r²SCAN+rVV10+SOC single point with band energies (4 atoms, 100 k-points, bands at 12 k-points): 10 s on 4 vCPUs (Intel Xeon).", "Our DFT code, r²SCAN+rVV10+SOC single point with band energies (4 atoms, 100 k-points, with a search for the band edges over many further k-points): 10 s on 16 vCPUs (Intel Xeon).", "Together these used 11 vCPU-minutes."]}}